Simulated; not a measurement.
{"subject": "A step of wet etching: the Si–H bond of SiH₂(SiH₃)–H, attacked in water by HF₂⁻ with NH₄⁺, with 3 further water molecules", "context": "The cluster is a free molecule that stands for one site of silicon, with no lattice to hold it. The etchant is met in buffered HF. Clusters and etchants are crossed systematically, so this needn't be a workable etch, and one step's rate isn't a film's etch rate.", "cluster_smiles": "[SiH3][SiH2:1][H:2]", "etchant_smiles": "[F-:3].F.[NH4+]", "numbered_atoms": "1 is the centre, 2 leaves it, and 3 or an atom like it attacks. Protons on N, O, S and halogens are free to move, so the names are of the starting forms.", "total_charge": 0, "method": {"search": "A learned potential (OrbMol-v2), with a correction for the solvent that we fitted to DFT, searched at random for the complexes, intermediates and saddles, with protons passing directly or by way of the other molecules. It kept only paths on which the named etchant breaks the named bond, though a water may bind the centre too, and which leave the cluster's other bonds whole. So an attack by another of the molecules, on another bond or on a capping group may be faster. Most of that search ran on a quicker network that we taught to copy the potential, which then refined the lowest. All structures are closed shells, so no path by way of radicals, or of the solid's own electrons and holes, was searched.", "structures_and_vibrations": "B3LYP-D4 in PySCF, in a C-PCM continuum of water with SMD's radii (but at least 2 Å for metals), then converged the lowest candidates, followed each saddle downhill to both its ends by relaxations in short steps, and gave the vibrations, by differences of its forces. Its basis is def2-SVP on H to F, and def2-TZVP on heavier atoms without the main groups' f functions, with diffuse functions on N, chalcogens and halogens. Every structure, vibration and energy here is from DFT or beyond. ", "energies": "Final energies are single points by PySCF, in the def2-TZVPD basis with density fitting, in SMD's continuum of water at 25 °C, with SMD18's radii for Br and I and at least 2 Å for each metal. Elements past Kr have def2's scalar-relativistic core potentials, and there is no other relativity, no spin–orbit coupling and no counterpoise correction. The second continuum is C-PCM, with 1.2 times the van der Waals radii (1.32 Å for H, and at least 2.4 Å for metals) and no surface tensions. The values in a vacuum are on the same structures. There most ions with two or more negative charges don't bind their last electrons, which only the basis holds in. CCSD(T) is a composite estimate of its basis limit in a vacuum, with ωB97M-V's solvation energy added: Hartree–Fock in quadruple zeta, MP2's correlation extrapolated from triple and quadruple zeta (both by PySCF), and Psi4's DLPNO-CCSD(T) less its local MP2 in triple zeta, with its normal cut-offs, but for a tight one on pairs and looser ones on triples. The bases are jun-cc-pV(n+d)Z for H, B to F and Al to Cl, cc-pwCVnZ for the d block, and aug-cc-pwCVnZ less its highest diffuse shell for the heavier p block, with core potentials from Cu on. The d block's outer cores and the heavier p block's d shells are correlated, and other cores are frozen. On 14 small reactions of ours, the local approximation was 0.014 eV (0.6% of their mean size) from canonical CCSD(T) on average, and at most 0.04 eV (3%), and bound every complex a little too weakly.", "charges_and_bond_orders": "Charges, Wiberg's bond orders (both in intrinsic atomic orbitals) and frontier levels are ωB97M-V's in SMD. Atoms are numbered by their lines in that point's own structure, and angles are in degrees.", "free_energies": "A free energy adds to each method's energy the zero-point and thermal terms of a rigid rotor and harmonic oscillator, with Grimme's free-rotor entropy for soft modes, at 1 mol/L. Each state is the lowest arrangement that was found for it, with no symmetry number or entropy of conformers, so values are for one bond. Changes of conformer and of hydrogen bonds, the moves of protons away from an intermediate's centre or within the reactants' and products' complexes, and a metal's uptake of water are all taken to be fast.", "barriers_and_rates": "The barrier is the largest rise in free energy along the path, from the separate reactants, their complex, or any intermediate that is reached before that rise's top. B3LYP-D4, with estimated thermal terms, judges which minima off the path are so reached. But where such a minimum seemed deep enough to raise the barrier, and its way in lay within about 30 kJ/mol of that top, ωB97M-V at 25 °C settles it for all methods. Every method's barrier is along the path that is lowest by ωB97M-V, which needn't be its own lowest. Rates are Eyring's, with no tunnelling or recrossing. The continuum is that of pure water at 25 °C at every temperature, which is a rough stand-in for a hot or concentrated bath, and its own entropy is counted in the energy. Bringing molecules together costs a gas's entropy here, so a barrier from the separate reactants probably grows too fast with temperature, by roughly 15 kJ/mol in 100 K, and these rates give no reliable activation energy."}, "known_errors": "These calculations missed their check against measurements, in every method. On 31 measured rates of molecules in water, ωB97M-V's barriers are 13 kJ/mol (17%) off on average, which is over a hundredfold in rate. It orders 49 of 53 clearly different pairs of molecules' rates rightly, but its differences are about as far off as the measured ones are large. Against 19 etch rates of Si, Ge and their compounds, each taken as one site's barrier, it's 27 kJ/mol (30%) off, and orders only 16 of 21 clear pairs rightly, so it doesn't predict selectivities. Its 22 activation energies are 30 kJ/mol (51%) too low on average. No molecule tested an oxidation, fluoride's attack on Si, or any bond of Si or Ge but Si–O, and nothing tested HfO₂, ZrO₂, a low-k film or any III–V compound but AlN. For Si–Si and Si–H bonds, ωB97M-V's barriers are 4 kJ/mol (5%) off on average against five etch rates of silicon, in baths with no oxidant. In our own tests, three new searches in place of the one, with an earlier and less thorough way of following them up, moved 102 barriers by 4 kJ/mol (6%) on average, 13 of them by over 10, and by at most 26. Converging and vibrating the structures again in a triple-zeta basis on every atom moved 21 smaller cases' barriers by 1.2 kJ/mol (1.4%) on average, and by at most 4. The forces leave out the grid's response. Adding it, on a finer grid, moved 34 structures' free energies by 0.3 kJ/mol on average (0.4% of a typical barrier), and by at most 3.", "separate_reactants": {"about": "The zero of every level is the cluster alone at 1 mol/L, and the etchant together with its waters at 1 mol/L, each in the continuum. That leaves out the coming together of HF₂⁻ and NH₄⁺ from a dilute bath, whose free energy is +11 kJ/mol by ωB97M-V at 1 mol/L, from three waters round each.", "cluster": {"centre": "Si2", "centre's_charge": 0.39, "centre's_neighbours": [{"atoms": "Si2–H6", "group": "H, which leaves", "length_ang": 1.487, "bond_order": 0.96, "charge": -0.13}, {"atoms": "Si2–Si1", "group": "SiH₃", "length_ang": 2.348, "bond_order": 1.01, "charge": 0.39, "angle_from_the_leaving_atom": 110}, {"atoms": "Si2–H7", "group": "H", "length_ang": 1.487, "bond_order": 0.96, "charge": -0.13, "angle_from_the_leaving_atom": 109}, {"atoms": "Si2–H8", "group": "H", "length_ang": 1.487, "bond_order": 0.96, "charge": -0.13, "angle_from_the_leaving_atom": 109}], "highest_filled_eV": -10.248, "lowest_empty_eV": 1.155}, "etchant_with_its_waters": {"molecules": "HF₂⁻ + NH₄⁺ + 3 H₂O", "highest_filled_eV": -11.541}}, "mechanism": "associative: the centre takes a new group, and the bond breaks afterwards", "lowest_path_found": [{"point": "the reactants' complex", "molecules": "Si₂H₆ + HF₂⁻ + NH₄⁺ + 3 H₂O", "free_energy_at_25_C_kJ_per_mol": {"ωB97M-V": 33.4, "PBE0-D3(BJ)": 33.1, "r²SCAN-D4": 32.4, "LC-ωPBE-D3(BJ)": 32.2, "CCSD(T)": 35.0, "ωB97M-V in C-PCM": 38.9}, "energy_without_thermal_terms_by_ωB97M-V_kJ_per_mol": -13.6, "centre": "Si2", "centre's_charge": 0.39, "centre's_neighbours": [{"atoms": "Si2–H3", "group": "H, which leaves", "length_ang": 1.488, "bond_order": 0.96, "charge": -0.13}, {"atoms": "Si2–Si1", "group": "SiH₃", "length_ang": 2.348, "bond_order": 1.01, "charge": 0.38, "angle_from_the_leaving_atom": 109}, {"atoms": "Si2–H13", "group": "H", "length_ang": 1.486, "bond_order": 0.97, "charge": -0.13, "angle_from_the_leaving_atom": 108}, {"atoms": "Si2–H14", "group": "H", "length_ang": 1.484, "bond_order": 0.96, "charge": -0.13, "angle_from_the_leaving_atom": 108}]}, {"point": "saddle 1", "what": "Between the two ends of its descents, Si2–F4 forms and H20 moves from F4 to O7.", "unstable_mode_per_cm": "51i", "that_mode_mostly_changes": ["Si2–F4", "F4–H20"], "free_energy_at_25_C_kJ_per_mol": {"ωB97M-V": 73.9, "PBE0-D3(BJ)": 69.9, "r²SCAN-D4": 69.7, "LC-ωPBE-D3(BJ)": 75.0, "CCSD(T)": 85.1, "ωB97M-V in C-PCM": 78.6}, "energy_without_thermal_terms_by_ωB97M-V_kJ_per_mol": 23.6, "centre": "Si2", "centre's_charge": 0.6, "centre's_neighbours": [{"atoms": "Si2–H3", "group": "H, which leaves", "length_ang": 1.488, "bond_order": 0.91, "charge": -0.18}, {"atoms": "Si2–Si1", "group": "SiH₃", "length_ang": 2.426, "bond_order": 0.88, "charge": 0.24, "angle_from_the_leaving_atom": 95}, {"atoms": "Si2–F4", "group": "F", "length_ang": 2.002, "bond_order": 0.23, "charge": -0.68, "hydrogen_bonds_accepted": 1, "angle_from_the_leaving_atom": 84}, {"atoms": "Si2–H13", "group": "H", "length_ang": 1.486, "bond_order": 0.92, "charge": -0.17, "angle_from_the_leaving_atom": 119}, {"atoms": "Si2–H14", "group": "H", "length_ang": 1.487, "bond_order": 0.91, "charge": -0.18, "angle_from_the_leaving_atom": 119}], "other_changing_bonds": [{"atoms": "F4–H20", "length_ang": 1.481, "bond_order": 0.17}, {"atoms": "O7–H15", "length_ang": 1.132, "bond_order": 0.5}, {"atoms": "O7–H20", "length_ang": 1.021, "bond_order": 0.66}]}, {"point": "intermediate 1", "what": "an adduct", "molecules": "Si₂H₆F⁻ + HF + NH₄⁺ + 3 H₂O", "free_energy_at_25_C_kJ_per_mol": {"ωB97M-V": 69.6, "PBE0-D3(BJ)": 66.0, "r²SCAN-D4": 65.8, "LC-ωPBE-D3(BJ)": 71.9, "CCSD(T)": 80.7, "ωB97M-V in C-PCM": 74.0}, "energy_without_thermal_terms_by_ωB97M-V_kJ_per_mol": 21.1, "centre": "Si2", "centre's_charge": 0.62, "centre's_neighbours": [{"atoms": "Si2–H3", "group": "H, which leaves", "length_ang": 1.489, "bond_order": 0.91, "charge": -0.19}, {"atoms": "Si2–Si1", "group": "SiH₃", "length_ang": 2.438, "bond_order": 0.87, "charge": 0.23, "angle_from_the_leaving_atom": 93}, {"atoms": "Si2–F4", "group": "F", "length_ang": 1.946, "bond_order": 0.26, "charge": -0.68, "hydrogen_bonds_accepted": 1, "angle_from_the_leaving_atom": 86}, {"atoms": "Si2–H13", "group": "H", "length_ang": 1.488, "bond_order": 0.92, "charge": -0.17, "angle_from_the_leaving_atom": 119}, {"atoms": "Si2–H14", "group": "H", "length_ang": 1.488, "bond_order": 0.91, "charge": -0.19, "angle_from_the_leaving_atom": 120}]}, {"point": "saddle 2", "what": "Between the two ends of its descents, Si2–H3 breaks and H15 moves from F5 to H3.", "unstable_mode_per_cm": "452i", "that_mode_mostly_changes": ["F5–H15", "H3–H15", "Si2–H3"], "free_energy_at_25_C_kJ_per_mol": {"ωB97M-V": 76.0, "PBE0-D3(BJ)": 72.0, "r²SCAN-D4": 65.8, "LC-ωPBE-D3(BJ)": 79.1, "CCSD(T)": 84.4, "ωB97M-V in C-PCM": 77.6}, "energy_without_thermal_terms_by_ωB97M-V_kJ_per_mol": 30.9, "centre": "Si2", "centre's_charge": 0.72, "centre's_neighbours": [{"atoms": "Si2–H3", "group": "H₂, which leaves", "length_ang": 1.823, "bond_order": 0.36, "charge": -0.27}, {"atoms": "Si2–Si1", "group": "SiH₃", "length_ang": 2.34, "bond_order": 0.97, "charge": 0.37, "angle_from_the_leaving_atom": 79}, {"atoms": "Si2–F4", "group": "F", "length_ang": 1.744, "bond_order": 0.42, "charge": -0.64, "hydrogen_bonds_accepted": 1, "angle_from_the_leaving_atom": 178}, {"atoms": "Si2–H13", "group": "H", "length_ang": 1.481, "bond_order": 0.92, "charge": -0.17, "angle_from_the_leaving_atom": 86}, {"atoms": "Si2–H14", "group": "H", "length_ang": 1.481, "bond_order": 0.92, "charge": -0.17, "angle_from_the_leaving_atom": 86}], "other_changing_bonds": [{"atoms": "H3–H15", "length_ang": 1.012, "bond_order": 0.4}, {"atoms": "F5–H15", "length_ang": 1.153, "bond_order": 0.4}]}, {"point": "the products' complex", "molecules": "Si₂H₅F₂⁻ + NH₄⁺ + H₂ + 3 H₂O", "free_energy_at_25_C_kJ_per_mol": {"ωB97M-V": -52.9, "PBE0-D3(BJ)": -36.3, "r²SCAN-D4": -46.7, "LC-ωPBE-D3(BJ)": -45.4, "CCSD(T)": -47.4, "ωB97M-V in C-PCM": -52.7}, "energy_without_thermal_terms_by_ωB97M-V_kJ_per_mol": -81.9, "centre": "Si2", "centre's_charge": 0.95, "centre's_neighbours": [{"atoms": "Si2–H3", "group": "H₂, which leaves", "length_ang": 3.639, "bond_order": 0, "charge": 0.0}, {"atoms": "Si2–Si1", "group": "SiH₃", "length_ang": 2.355, "bond_order": 0.95, "charge": 0.31}, {"atoms": "Si2–F4", "group": "F", "length_ang": 1.801, "bond_order": 0.4, "charge": -0.65, "hydrogen_bonds_accepted": 1}, {"atoms": "Si2–F5", "group": "F", "length_ang": 1.821, "bond_order": 0.38, "charge": -0.65, "hydrogen_bonds_accepted": 1}, {"atoms": "Si2–H13", "group": "H", "length_ang": 1.486, "bond_order": 0.9, "charge": -0.2}, {"atoms": "Si2–H14", "group": "H", "length_ang": 1.485, "bond_order": 0.91, "charge": -0.19}], "imaginary_modes_counted_as_real_per_cm": ["33i"]}], "barrier": {"at_25_C_kJ_per_mol": {"ωB97M-V": 76.0, "PBE0-D3(BJ)": 72.0, "r²SCAN-D4": 69.7, "LC-ωPBE-D3(BJ)": 79.1, "CCSD(T)": 85.1, "ωB97M-V in C-PCM": 78.6}, "range_over_the_methods_kJ_per_mol": 15.4, "that_range_as_percent_of_ωB97M-V's_barrier": 20, "by_ωB97M-V_it_runs": "from the separate reactants to saddle 2", "its_parts_by_ωB97M-V_kJ_per_mol": {"energy_in_a_vacuum": 19.8, "the_continuum": 11.1, "zero_point_energy": 0.5, "thermal_enthalpy": 1.3, "minus_T_times_entropy": 43.3}, "the_same_rise_by_the_structures'_B3LYP-D4_kJ_per_mol": 89.7}, "rates": [{"celsius": 25, "barrier_by_ωB97M-V_kJ_per_mol": 76.0, "log10_of_the_rate_per_second_with_1_mol_per_L_of_etchant_with_its_parts_together": {"ωB97M-V": -0.5, "PBE0-D3(BJ)": 0.2, "r²SCAN-D4": 0.6, "LC-ωPBE-D3(BJ)": -1.1, "CCSD(T)": -2.1, "ωB97M-V in C-PCM": -1.0}}, {"celsius": 80, "barrier_by_ωB97M-V_kJ_per_mol": 84.6, "log10_of_the_rate_per_second_with_1_mol_per_L_of_etchant_with_its_parts_together": {"ωB97M-V": 0.4, "PBE0-D3(BJ)": 0.9, "r²SCAN-D4": 1.2, "LC-ωPBE-D3(BJ)": -0.1, "CCSD(T)": -1.1, "ωB97M-V in C-PCM": -0.1}}], "net_reaction": {"about": "That bond's reaction with the neutral reagent, between separate molecules in the continuum with no explicit water, each at 1 mol/L but for water, which is pure. Against eight measured equilibria, ωB97M-V's net reactions are 28 kJ/mol (109%) too favourable for the four in which HF replaces a borate's OH, and 6 (47%) off on average for the rest. Against the NBS tables (Wagman et al., J. Phys. Chem. Ref. Data 11, Suppl. 2, 1982), ωB97M-V in SMD hydrates a lone HF 14 kJ/mol (43%) too weakly, and a water 4 kJ/mol (16%) too strongly, which by itself makes the side with HF too high.", "smiles": "F + [SiH3][SiH3] >> F[SiH2][SiH3] + [H][H]", "free_energy_at_25_C_kJ_per_mol": {"ωB97M-V": -80.7, "PBE0-D3(BJ)": -71.2, "r²SCAN-D4": -85.2, "LC-ωPBE-D3(BJ)": -75.5, "CCSD(T)": -79.2, "ωB97M-V in C-PCM": -85.2}, "energy_without_thermal_terms_by_ωB97M-V_kJ_per_mol": -77.2}, "starts_in_the_search": 10294, "series": ["Si–H, with H or SiH₃ on the centre, in which what changes is the number of SiH₃ groups on the centre", "Si(SiH₃)–H, with H or OH on the centre, in which what changes is the number of OH groups on the centre", "Si(SiH₃)–H, with H or F on the centre, in which what changes is the number of F groups on the centre", "SiH₂(SiH₃)–H with each etchant"], "structures_ang": {"the separate cluster": ["Si 0.959 0.636 -0.232", "Si -0.959 -0.636 0.233", "H 0.786 1.385 -1.506", "H 1.211 1.614 0.860", "H 2.148 -0.247 -0.360", "H -1.225 -1.594 -0.873", "H -0.777 -1.407 1.492", "H -2.143 0.249 0.387"], "the reactants' complex": ["Si 0.248 -0.008 -3.136", "Si 0.640 -1.990 -1.938", "H 1.885 -2.633 -2.440", "F 0.676 -0.384 2.983", "F -0.809 -1.919 2.136", "N 1.771 0.916 0.864", "O -0.813 1.619 0.037", "O -0.850 1.927 2.880", "O -2.123 -0.761 0.068", "H 0.391 -0.267 -4.594", "H 1.235 1.033 -2.748", "H -1.120 0.514 -2.888", "H -0.483 -2.946 -2.114", "H 0.814 -1.710 -0.491", "H -0.109 -1.212 2.539", "H 2.342 0.346 0.231", "H 0.895 1.228 0.385", "H 1.485 0.355 1.702", "H 2.314 1.733 1.162", "H -1.082 2.166 -0.715", "H -1.337 0.778 -0.027", "H -0.919 1.974 1.906", "H -0.325 1.113 3.029", "H -3.044 -0.653 0.349", "H -1.681 -1.220 0.819"], "saddle 1": ["Si 0.955 -0.890 -2.939", "Si -0.794 0.447 -1.918", "H -1.589 -0.724 -1.459", "F -2.224 1.521 -1.018", "F -0.301 2.320 2.315", "N 1.841 1.030 1.387", "O -2.169 1.163 1.457", "O 1.022 -1.664 0.852", "O -1.588 -1.399 1.732", "H 0.519 -1.789 -4.059", "H 2.122 -0.132 -3.501", "H 1.596 -1.841 -1.960", "H -1.218 1.166 -3.148", "H 0.114 1.134 -0.963", "H -1.279 1.727 1.870", "H 2.617 1.065 2.056", "H 2.143 1.460 0.506", "H 1.580 0.037 1.207", "H 1.009 1.559 1.770", "H -2.217 1.331 0.451", "H -1.975 0.180 1.565", "H 1.515 -2.347 1.333", "H 1.170 -1.863 -0.090", "H -0.680 -1.546 1.374", "H -2.169 -1.946 1.182"], "intermediate 1": ["Si 0.965 -0.873 -2.922", "Si -0.809 0.460 -1.913", "H -1.573 -0.736 -1.461", "F -2.212 1.496 -1.050", "F -0.320 2.330 2.314", "N 1.839 1.016 1.369", "O -2.180 1.170 1.468", "O 1.008 -1.665 0.830", "O -1.587 -1.400 1.759", "H 0.556 -1.779 -4.049", "H 2.142 -0.118 -3.471", "H 1.604 -1.827 -1.941", "H -1.213 1.151 -3.167", "H 0.115 1.149 -0.972", "H -1.254 1.760 1.893", "H 2.619 1.048 2.034", "H 2.136 1.445 0.486", "H 1.570 0.023 1.190", "H 1.016 1.546 1.755", "H -2.225 1.326 0.471", "H -1.986 0.190 1.581", "H 1.507 -2.354 1.296", "H 1.151 -1.846 -0.117", "H -0.689 -1.549 1.380", "H -2.180 -1.961 1.237"], "saddle 2": ["Si -0.467 -3.429 1.844", "Si -0.227 -1.408 0.688", "H 1.369 -1.503 1.565", "F -1.766 -1.361 -0.129", "F 2.709 0.169 1.257", "N 1.564 2.047 -0.427", "O 0.494 0.883 -2.804", "O -1.994 0.940 -1.561", "O -1.088 2.783 0.312", "H -1.767 -4.118 1.608", "H -0.342 -3.186 3.308", "H 0.620 -4.365 1.447", "H 0.584 -1.368 -0.550", "H -0.421 -0.129 1.409", "H 1.984 -0.714 1.411", "H 0.664 2.381 -0.016", "H 1.332 1.592 -1.337", "H 2.022 1.361 0.212", "H 2.190 2.842 -0.585", "H 0.733 -0.049 -2.915", "H -0.426 0.866 -2.449", "H -2.821 1.059 -2.053", "H -2.074 0.076 -1.102", "H -1.507 2.154 -0.321", "H -1.364 2.475 1.188"], "the products' complex": ["Si 0.216 -2.013 -0.292", "Si 0.916 -0.535 1.403", "H 0.088 -3.815 2.744", "F -0.631 -0.693 2.312", "F 2.488 -0.357 0.501", "N -0.139 1.624 -2.282", "O 2.542 1.446 -1.465", "O -2.817 0.240 1.083", "O -1.758 2.436 -0.152", "H 1.170 -3.152 -0.427", "H -1.140 -2.596 -0.092", "H 0.202 -1.327 -1.617", "H 0.691 0.927 1.270", "H 1.664 -1.036 2.584", "H 0.303 -4.386 2.288", "H -0.238 2.308 -3.039", "H 3.126 1.113 -2.164", "H 0.869 1.555 -1.997", "H -0.732 1.918 -1.464", "H -0.456 0.708 -2.619", "H 2.579 0.764 -0.752", "H -3.499 0.457 1.736", "H -2.067 -0.132 1.604", "H -2.155 1.660 0.321", "H -1.221 2.886 0.518"]}, "run_times": ["search by a learned potential (OrbMol-v2) plus a model of solvation (25 atoms): 729 s on 32 vCPUs (Intel Xeon).", "convergence of saddles, with the descents to their ends, by B3LYP-D4 in C-PCM water, in PySCF, 3 runs (25 atoms): 386 to 658 s each on 8 vCPUs (AMD EPYC).", "relaxation of the lowest candidates by B3LYP-D4 in C-PCM water, in PySCF, 5 runs (25 atoms): 32 to 650 s each on 8 vCPUs (AMD EPYC).", "vibrations by B3LYP-D4 in C-PCM water, in PySCF, 6 runs (17 to 25 atoms): 161 to 859 s each on 16 vCPUs (AMD EPYC, Intel Xeon).", "def2-TZVPD single points in PySCF, in four functionals in SMD water, and in ωB97M-V also in C-PCM and a vacuum, 13 runs (2 to 25 atoms): 5 to 826 s each on 4 vCPUs (AMD EPYC, Intel Xeon).", "search by a learned potential (OrbMol-v2) plus a model of solvation, 4 runs (2 to 8 atoms): 11 to 25 s each on 4 vCPUs (AMD EPYC).", "relaxation of the lowest candidates by B3LYP-D4 in C-PCM water, in PySCF, 5 runs (2 to 17 atoms): 12 to 150 s each on 4 vCPUs (AMD EPYC).", "vibrations by B3LYP-D4 in C-PCM water, in PySCF, 4 runs (2 to 8 atoms): 4 to 65 s each on 4 vCPUs (AMD EPYC).", "search by a learned potential (OrbMol-v2) plus a model of solvation (17 atoms): 483 s on 16 vCPUs (AMD EPYC)."]}